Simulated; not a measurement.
{"formula": "Sr5(PO4)3F", "space_group": "P6_3/m", "property": "relaxed structure and formation energy", "method": {"name": "r²SCAN", "program": "dft", "known_error": "On oxides and halides in our tests, it missed measured formation enthalpies by 0.07 eV per atom and volumes by 1% on average. Its competing phases and elements may have used any of our builds. Put on one zero, their energies agreed within 0.13 meV per atom in nine of ten, but about one magnetic run in fifty ended in another state."}, "notes": ["A learned potential took the relaxation's first steps, and DFT finished it. No distortion of lower symmetry was looked for, except any that an order of spins or orbitals brings, so the crystal may be unstable against one.", "The hull is built from a list of measured and predicted phases of these elements, in the same method. Most of those were relaxed by a learned potential and then loosely by DFT, which in a few left the potential's cell as it was.", "A label such as Sr1 counts that element's sites, in the structure's order.", "Our list of phases has no other structure of this formula, so none was compared.", "The gap in r²SCAN is typically 20 to 30% too narrow, by our tests."], "structure": {"cell": {"a": 9.725, "c": 7.299}, "sites": [["Sr", "4f", "1/3", "2/3", -0.0003], ["Sr", "6h", 0.0143, 0.2545, 0.25], ["P", "6h", 0.4001, 0.3679, 0.25], ["O", "6h", 0.1494, 0.6688, 0.25], ["O", "6h", 0.5362, 0.1197, 0.25], ["O", "12i", 0.0845, 0.3448, 0.5789], ["F", "2a", 0, 0, 0.25]], "relaxed_in": "r²SCAN", "before_relaxation": {"source": "a measured one from the Crystallography Open Database", "space_group": "P6_3/m", "cell": {"a": 9.678, "c": 7.275}, "sites": [["Sr", "4f", "1/3", "2/3", 0], ["Sr", "6h", 0.0145, 0.2542, 0.25], ["P", "6h", 0.399, 0.3679, 0.25], ["O", "6h", 0.1511, 0.6697, 0.25], ["O", "6h", 0.5375, 0.1178, 0.25], ["O", "12i", 0.0829, 0.3442, 0.5789], ["F", "2a", 0, 0, 0.25]]}}, "values": {"formation_energy_eV_per_atom": -3.262, "energy_above_hull_meV_per_atom": 0, "cohesive_energy_eV_per_atom": 5.84, "band_gap_eV": 6.06, "gap_is_direct": false, "least_direct_gap_eV": 6.08, "density_g_per_cm3": 4.12, "volume_Å3_per_atom": 14.23, "magnetic_order": "none", "dimensions_of_bonding": 3, "is_polar": false, "nearest_neighbours_Å": {"P–O": 1.54, "Sr–F": 2.41, "Sr–O": 2.5}, "neighbours": {"Sr1": "9 O (3 at 2.56, 3 at 2.57 and 3 at 2.90 Å)", "Sr2": "1 F at 2.41 Å and 6 O at 2.50 to 2.75 Å [distorted SrFO₆ pentagonal bipyramid; 2 more O at 3.42 Å]", "P": "4 O (3 at 1.54 and 1 at 1.55 Å)", "O1 and O2": "1 P at 1.54 to 1.55 Å and 3 Sr at 2.50 to 2.75 Å", "O3": "1 P at 1.54 Å and 3 Sr (1 at 2.53, 1 at 2.65 and 1 at 2.90 Å)", "F": "3 Sr at 2.41 Å"}, "shortest_distances_of_other_pairs_Å": {"Sr–Sr": 3.65}, "lowest_mixture_of_other_formulas": [{"formula": "Sr3(PO4)2", "space_group": "R-3m", "share_of_atoms": 0.929, "formation_energy_eV_per_atom": -3.162, "structure_is_from": "the Materials Project"}, {"formula": "SrF2", "space_group": "Fm-3m", "share_of_atoms": 0.071, "formation_energy_eV_per_atom": -4.24, "structure_is_from": "the Materials Project"}], "energy_above_that_mixture_meV_per_atom": -24}, "measured": ["Measured at an unlisted temperature: a = 9.678 Å and c = 7.275 Å (Swafford and Holt, Solid State Sciences 4, 807, 2002; COD 1532170). The relaxed volume is 1.3% larger. In the measured cell, the relaxed fractional coordinates put every atom within 0.03 Å of its measured place.", "Measured: density 4.132 g/cm³ (hexagonal, calculated from X-ray cell).", "Measured: density 4.09 g/cm³ (hexagonal, directly measured).", "Measured: volume 14.05 Å³/atom (diffraction)."], "notes_on_the_results": {"notes": ["Through its 9 O, Sr1 shares faces with 2 Sr, edges with 6 Sr and 3 P, and corners with 3 P. Through its 6 O and 1 F, Sr2 shares edges with 4 Sr and 1 P, and corners with 6 Sr and 4 P. Through its 4 O, P shares edges with 3 Sr, and corners with 6 Sr.", "The formation energy is relative to fcc Sr (ferromagnetic in r²SCAN, unlike the real metal; the moments lower that metal by about 8 meV per Sr atom), black P (measured enthalpies usually start from red P or else from white P, which lies higher), O₂ molecules and F₂ molecules.", "The relaxed crystal is itself among the listed phases, one from the Materials Project, and the Materials Project or the COD lists a sample in its space group.", "No moments survive from a start with parallel spins.", "The band gap is indirect, from a point near k = (0.2, 0.07, 0) to Γ. At their nearest, the two edges' k-points lie 0.18 Å⁻¹ apart. The least direct gap lies at Γ. Here k is in the reciprocal axes of the conventional cell."]}, "run_times": {"relaxation_and_ground_state": ["The learned potential PET-MAD, first guess at the structure, which DFT may not use (42 atoms): 18 s on 4 vCPUs (AMD EPYC).", "r²SCAN single point, 2 runs (42 atoms): 13 s (80 k-points) and 14 s (36 k-points, spin-polarised) on 16 vCPUs (AMD EPYC).", "r²SCAN relaxation (42 atoms, 36 k-points, 5 steps): 13 s on 16 vCPUs (AMD EPYC).", "r²SCAN single point with band energies, 2 runs (42 atoms, 36 k-points): 17 s (bands at 17 k-points) and 35 s (bands at 49 k-points) on 16 vCPUs.", "Together these used 26 vCPU-minutes."]}}